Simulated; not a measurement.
{"formula": "Y5O4F7", "space_group": "Aea2", "property": "orbital make-up of the electronic states", "method": {"name": "r²SCAN, with Löwdin's projections of the states", "program": "our DFT code", "known_error": "In our tests on 61 crystals, our DFT code and VASP agreed within 0.05 eV on a centre and 1 point on a share nine times in ten, but another choice of orbitals often changes a share by 10 to 60% of itself, and typically moves a centre by 0.1 eV, or by 0.3 for an early metal's d and 0.7 for a metal's p."}, "notes": ["Our DFT code projects the states on free atoms' orbitals, made orthogonal by Löwdin's method, and our own script averages over energy, so counts and shares are approximate.", "A shell's centre is the mean energy of the middle 80% of its filled states, over all its element's atoms, and its marks are the means around their 10% and 90% points. Its count includes its share of the bonds, so a formally empty shell has one too.", "What a shell has below the lowest energy that is counted, as in the 2s bands of N, O and F, is left out, so its count can be short.", "Energies are from the valence-band top, and states are counted down to −12 eV. A shell may have gaps between its marks, so its centre is a mean and needn't be a level. Weight in a distant band can pull a mark far out, and the centre too.", "The shares of the highest filled and the lowest empty state are means over any states that are degenerate with them. Those within 0.3 eV can differ, since a flatter band nearby can outweigh that state.", "The rest of the states lies in shells that aren't named, such as most elements' outer s, or in no orbital, as between the atoms. At the lowest empty state it is so large that the named shells are a poor description. Most metals' empty p shells aren't projected on, so their neighbours' counts and shares take in part of that weight.", "The d shell of Y is wide enough to take in part of the neighbours' states, so its weight in the filled states can be too high.", "The remaining notes are on the crystal's structure and ground state.", "The gap in r²SCAN is typically 20 to 30% too narrow, by our tests."], "values": {"filled_shells": {"Y 4d": {"electrons_per_atom": 1.1, "centre_eV": -2.98, "lower_mark_eV": -5.3, "upper_mark_eV": -1.0}, "O 2p": {"electrons_per_atom": 4.9, "centre_eV": -1.34, "lower_mark_eV": -2.5, "upper_mark_eV": -0.4}, "F 2p": {"electrons_per_atom": 5.6, "centre_eV": -4.04, "lower_mark_eV": -5.4, "upper_mark_eV": -2.7}}, "shares_within_0.3_eV_of_the_valence_band_top_percent": {"O 2p": 90, "Y 4d": 5, "F 2p": 2, "the rest": 3}, "shares_within_0.3_eV_of_the_conduction_band_bottom_percent": {"Y 4d": 84, "F 2p": 4, "O 2p": 4, "the rest": 8}, "shares_of_the_highest_filled_state_percent": {"O 2p": 91, "Y 4d": 6, "F 2p": 2, "the rest": 2}, "shares_of_the_lowest_empty_state_percent": {"Y 4d": 43, "O 2p": 1, "F 2p": 1, "the rest": 56}}, "structure": {"cell": {"a": 10.83, "b": 27.65, "c": 5.541}, "sites": [["Y", "8b", 0.1032, 0.0497, 0], ["Y", "8b", 0.1036, 0.3525, 0.4427], ["Y", "8b", 0.1045, 0.4506, 0.9937], ["Y", "8b", 0.1081, 0.1483, 0.4708], ["Y", "8b", 0.1122, 0.2486, 0.0206], ["O", "4a", 0, 0, 0.2587], ["O", "4a", 0, 0, 0.7585], ["O", "8b", 0.0127, 0.3972, 0.7192], ["O", "8b", 0.0138, 0.1002, 0.7165], ["O", "8b", 0.0172, 0.2025, 0.741], ["F", "8b", 0.0263, 0.2999, 0.7418], ["F", "8b", 0.192, 0.2436, 0.3946], ["F", "8b", 0.1962, 0.1704, 0.0976], ["F", "8b", 0.2123, 0.3234, 0.0915], ["F", "8b", 0.2292, 0.4113, 0.3172], ["F", "8b", 0.2274, 0.0866, 0.339], ["F", "8b", 0.2476, -0.0011, 0.1542]], "relaxed_in": "r²SCAN", "starting_structure": "a calculated one from the Materials Project"}, "ground_state": {"method": "r²SCAN", "program": "our DFT code", "energy_above_hull_meV_per_atom": 13, "magnetic_order": "none"}, "run_times": {"this_property": ["Our DFT code, r²SCAN single point with density of states (64 atoms, 75 k-points, 500-point k-mesh for the density of states): 9.8 min on 16 vCPUs (AMD EPYC)."]}}